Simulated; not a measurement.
{"formula": "CuMn2Cl6", "space_group": "C2/m", "property": "magnetic ordering temperature, exchange couplings and magnons", "method": {"name": "r²SCAN+U+rVV10 (U = 1.7 eV on Mn) fit to collinear orders' energies, with a classical Monte Carlo", "program": "The DFT code and UppASD 6.0.2", "known_error": "On oxides and fluorides with a U it was mostly too low, and came within a quarter of the measured ordering temperature for 7 of 9 in our first test but only 1 of 11 in a second, where it gave 0.1 to 2 times the measured one, and it was far too high for a ferromagnetic iodide."}, "notes": ["These values belong to the calculated collinear order, which may well not be the real one, and another order would have others.", "They are fitted to E = −Σ J e·e over pairs of unit vectors, so a positive J favours parallel spins. There are 7 couplings, out to 6.1 Å, which take in those of longer bonds. They have as many terms as there are energies, so nothing tests the fit.", "This fit gave KCuF₃ five times its measured temperature, so with spins on Cu its temperatures may be far too high.", "The model leaves out anisotropy, which can hold a collinear order against a small gain.", "The Curie–Weiss temperature is much rougher than an ordering temperature, and can have the wrong sign where couplings compete.", "A coupling's neighbours are the number of such pairs that an atom of its first site has, on average.", "With a U the couplings and magnons may still be too strong. Classical spins order too low, which can hide that in the temperature.", "The remaining notes are on the crystal's structure and ground state.", "r²SCAN binds monovalent Cu in halides too weakly against divalent Cu and the metal, by 0.3 to 0.5 eV for each Cu atom in our tests against measurement. So it makes the real CuCl, CuBr and CuI unstable, and halides with less Cu too stable.", "r²SCAN+U+rVV10 can choose the wrong magnetic order, or give one to a crystal that really has none."], "caution": "Some of these results are doubtful; see the notes after them.", "values": {"neel_temperature_K": null, "mean_field_temperature_K": null, "curie_weiss_temperature_K": -123, "model_keeps_the_order": false, "magnon_bandwidth_meV": null, "mean_spins_within_spheres_μB": {"Cu": 0.5, "Mn": 4.4}, "chief_couplings": [{"pair": "Mn–Mn", "distance_Å": 3.57, "neighbours": 2, "spins": "opposed", "J_meV": -0.8}, {"pair": "Mn–Mn", "distance_Å": 3.82, "neighbours": 1, "spins": "parallel", "J_meV": -8.4}, {"pair": "Mn–Mn", "distance_Å": 6.11, "neighbours": 2, "spins": "parallel", "J_meV": -4.4}, {"pair": "Mn–Mn", "distance_Å": 6.11, "neighbours": 2, "spins": "opposed", "J_meV": 0.01}, {"pair": "Cu–Mn", "distance_Å": 3.6, "neighbours": 4, "spins": "parallel", "J_meV": 0.8}, {"pair": "Cu–Mn", "distance_Å": 5.06, "neighbours": 4, "spins": "opposed", "J_meV": -27.7}, {"pair": "Cu–Cu", "distance_Å": 6.1, "neighbours": 2, "spins": "parallel", "J_meV": -6.4}]}, "structure": {"cell": {"a": 6.348, "b": 10.896, "c": 6.101, "beta": 109.02}, "sites": [["Cu", "2a", 0, 0, 0], ["Mn", "4h", 0, 0.1752, 0.5], ["Cl", "4i", 0.2153, 0, 0.771], ["Cl", "8j", 0.2427, 0.1653, 0.2588]], "relaxed_in": "r²SCAN+U+rVV10 (U = 1.7 eV on Mn)", "starting_structure": "a calculated one from the Alexandria database"}, "ground_state": {"method": "r²SCAN+U+rVV10", "program": "dft", "energy_above_hull_meV_per_atom": 44, "magnetic_order": "antiferromagnetic"}, "notes_on_the_results": {"notes": ["Those differ slightly, which adds to the error of any difference between the runs, and can by itself fail a check.", "The couplings are from the energies of collinear orders, with the relaxed crystal held. 12 runs were made, in cells of up to 36 atoms, of which 3 are left out, for moments that changed their sizes or directions. The k-meshes have 24 to 48 points.", "All of one atom's couplings add up to: Cu +101, Mn +41.2 meV. In such a sum each counts as positive where it favours this order. In the model, parallel spins lie 75 meV per spin above this order, with the structure held.", "Cooled in UppASD, the model ends in a spiral or canted state, 14 meV per spin below this order. That gain is 31.6% of the cooled state's energy. In that state the Mn–Mn pairs at 3.82 Å that are parallel in this order have a mean cosine of −1.00, and the Mn–Mn pairs at 6.11 Å that are parallel in this order have a mean cosine of −1.00.", "In a classical Monte Carlo (UppASD) the cooled state orders at 200 K, against 361 K in mean field. Since that state isn't the collinear order that was calculated, neither of its temperatures is given as a value.", "With the same couplings, quantum spins that all had one S would have mean-field and Curie–Weiss temperatures (S + 1)/S times as large as these classical ones. But the model's moments differ in size, and if the real spins do too, no such factor holds.", "The remaining notes are on the crystal's structure and ground state.", "The crystal's relaxation moved far from the starting structure.", "The crystal's relaxation began in space group C2/c with 18 atoms in the primitive cell, and ended within 0.03 Å of the higher symmetry of space group C2/m.", "The crystal has moments on Cu, which has no U, and in our tests on such compounds the gap in r²SCAN+U+rVV10 was typically a third of HSE06's."]}, "run_times": {"this_property": ["r²SCAN+U+rVV10 single point, 9 runs (spin-polarised): from 17 s to 42 s (both of those: 36 atoms, 24 k-points) on 16 vCPUs (Intel Xeon), summing to 4.2 min.", "r²SCAN+U+rVV10 single point, 3 runs (spin-polarised): from 60 s (18 atoms, 48 k-points) to 1.7 min (36 atoms, 24 k-points) on 16 vCPUs (Intel Xeon), summing to 4.1 min.", "UppASD, classical Heisenberg Monte Carlo temperature scan with the model's ground state (12 spins and 64 couplings per cell, supercells of some thousands of spins): 33 s on 16 vCPUs (AMD EPYC).", "Together these used 2.4 vCPU-hours."]}}